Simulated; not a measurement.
{"formula": "InP3O9", "space_group": "Cc", "property": "spin–orbit splittings at the band edges", "method": {"name": "r²SCAN with spin–orbit coupling", "program": "dft", "known_error": "In our tests on 11 semiconductors with no atom heavier than tellurium, r²SCAN's split-off energies were typically 5% under the measured ones (in Carrier and Wei, arXiv:cond-mat/0403409), while its gaps are usually too narrow, and its spin splittings have had only one test against measurement (Sakano et al., arXiv:1205.3005)."}, "notes": ["The bands, and so the gap, were made self-consistent with spin–orbit coupling, with no atom moved.", "The remaining notes are on the crystal's structure and ground state.", "The gap in r²SCAN is typically 20 to 30% too narrow, by our tests."], "structure": {"cell": {"a": 13.593, "b": 19.693, "c": 9.702, "beta": 127.11}, "sites": [["In", "4a", 0, 0.0778, 0], ["In", "4a", 0.0021, 0.4098, 0.0008], ["In", "4a", 0.4817, 0.257, 0.9643], ["P", "4a", 0.1365, 0.1942, 0.3074], ["P", "4a", 0.1373, 0.1367, 0.8175], ["P", "4a", 0.1469, 0.4724, 0.8344], ["P", "4a", 0.2246, 0.3595, 0.7051], ["P", "4a", 0.2523, 0.3091, 0.2565], ["P", "4a", 0.2648, 0.0254, 0.7778], ["P", "4a", 0.3433, 0.1378, 0.6526], ["P", "4a", 0.3475, 0.1992, 0.1485], ["P", "4a", 0.3547, 0.4695, 0.6695], ["O", "4a", 0.0282, 0.2155, 0.2989], ["O", "4a", 0.0413, 0.107, 0.8282], ["O", "4a", 0.0508, 0.4641, 0.8615], ["O", "4a", 0.0944, 0.167, 0.6495], ["O", "4a", 0.1088, 0.1622, 0.1481], ["O", "4a", 0.1313, 0.471, 0.2215], ["O", "4a", 0.132, 0.329, 0.0912], ["O", "4a", 0.1328, 0.3116, 0.5696], ["O", "4a", 0.147, 0.0044, 0.1285], ["O", "4a", 0.1567, 0.4023, 0.7638], ["O", "4a", 0.2159, 0.1919, 0.9655], ["O", "4a", 0.217, 0.143, 0.4634], ["O", "4a", 0.2303, 0.2555, 0.36], ["O", "4a", 0.2409, 0.0817, 0.8727], ["O", "4a", 0.2528, 0.4122, 0.6074], ["O", "4a", 0.2797, 0.4766, 0.0174], ["O", "4a", 0.3281, 0.065, 0.7071], ["O", "4a", 0.3307, 0.2695, 0.2106], ["O", "4a", 0.3344, 0.3625, 0.3815], ["O", "4a", 0.3417, 0.3329, 0.8631], ["O", "4a", 0.3471, 0.1905, 0.7659], ["O", "4a", 0.3599, 0.0193, 0.4206], ["O", "4a", 0.367, 0.1439, 0.2671], ["O", "4a", 0.3852, 0.4991, 0.8325], ["O", "4a", 0.4458, 0.2096, 0.1265], ["O", "4a", 0.4491, 0.1362, 0.6447], ["O", "4a", 0.4613, 0.4444, 0.6776]], "relaxed_in": "r²SCAN", "starting_structure": "a calculated one from the Materials Project"}, "values": {"r²SCAN_gap_without_the_coupling_eV": 5.45, "r²SCAN_gap_with_the_coupling_eV": 5.45, "valence_top_at": "Γ", "conduction_bottom_at": "Γ", "valence_spin_splitting_meV": 0, "valence_spin_splitting_coefficient_α_eV_Å": "under 0.05", "conduction_spin_splitting_meV": 0, "conduction_spin_splitting_coefficient_α_eV_Å": "under 0.05"}, "measured": ["Measured on In(PO3)3 (phase not stated): band gap 5.6 eV."], "ground_state": {"method": "r²SCAN", "program": "dft", "energy_above_hull_meV_per_atom": 0, "magnetic_order": "none"}, "notes_on_the_results": {"notes": ["Without the coupling, neither edge is a threefold level that lies clear of the other bands, so no split-off energy is given.", "Spins at the valence edge: the band's two branches lie within 1 meV of each other. Near Γ they have no splitting that is linear in k, or one with a coefficient under 0.05 eV Å.", "Spins at the conduction edge: the band's two branches lie within 1 meV of each other. Near Γ they have no splitting that is linear in k, or one with a coefficient under 0.05 eV Å."]}, "run_times": {"this_property": ["r²SCAN+SOC single point with band energies (78 atoms, 12 k-points, with a search for the band edges over many further k-points): 9.8 min on 16 vCPUs (AMD EPYC)."]}}